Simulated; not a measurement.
{"formula": "SrCN2", "space_group": "R-3m", "property": "relaxed structure and ground state", "method": {"name": "LDA", "program": "dft", "in_general": "The crystal is relaxed with density functional theory in a plane-wave PAW code, using LDA, the local density approximation, with spin. DFT starts from a learned potential's guess (PET-MAD or PET-OMat) where that lies near the starting structure, and from the starting structure too where the guess goes far. A few collinear magnetic orders are tried wherever a moment survives, and the relaxation keeps the starting symmetry unless such an order lowers it. All this is at 0 K, for perfectly ordered crystals, without zero-point energy, spin–orbit coupling, a Hubbard U or long-range dispersion forces.", "caveats": ["Its PAW files were made for PBE, and in tests two programs' LDA formation energies typically differed by 0.01 eV per atom, and by 0.02 in oxides."]}, "values": {"volume_Å3_per_atom": 16.24, "density_g_per_cm3": 3.26, "formation_energy_eV_per_atom": -1.018, "band_gap_eV": 3.03, "least_direct_gap_eV": 4.05, "magnetic_order": "none"}, "structure": {"cell": {"a": 3.878, "c": 14.957}, "sites": [["Sr", "3a", 0, 0, 0], ["C", "3b", 0, 0, 0.5], ["N", "6c", 0, 0, 0.4179]], "relaxed_in": "LDA", "starting_structure": "a measured one from the Crystallography Open Database", "before_relaxation": {"space_group": "R-3m", "cell": {"a": 3.973, "c": 15.028}, "sites": [["Sr", "3a", 0, 0, 0], ["C", "3b", 0, 0, 0.5], ["N", "6c", 0, 0, 0.418]]}}, "measured": ["Measured at an unlisted temperature: a = 3.973 Å and c = 15.028 Å (Liao and Dronskowski, Acta Crystallographica E, 2004; COD 2204347). The relaxed volume is 5.2% smaller. In the measured cell, the relaxed fractional coordinates put every atom within 0.01 Å of its measured place."], "notes_on_the_results": {"notes": ["Relaxed SrCN₂: space group R-3m, 4 atoms in the primitive cell, 16.24 Å³ per atom, 3.26 g/cm³", "Neighbours: Sr has 6 N at 2.57 Å [SrN₆ octahedron, angles 82 to 98°]. C has 2 N at 1.23 Å (180° apart). N has 1 C at 1.23 Å and 3 Sr at 2.57 Å. The shortest Sr–Sr distance is 3.88 Å.", "Formation energy: −1.018 eV per atom, from fcc Sr (space group Fm-3m), graphite (space group P6_3/mmc) and N₂ molecules.", "Magnetism: no moments survive from a start with parallel spins.", "Band gap (LDA): 3.03 eV, indirect, from the zone-boundary point k = (0, 0, 1.5) to Γ. The least direct gap is 4.05 eV, at a point near k = (0.03, 0, 0.94). Here k is in the reciprocal axes of the conventional cell."]}, "run_times": {"this_calculation": ["LDA single point, 2 runs (4 atoms): 3 s (196 k-points, spin-polarised) and 5 s (675 k-points) on 4 vCPUs (AMD EPYC).", "LDA relaxation (4 atoms, 196 k-points, 6 steps): 4 s on 4 vCPUs (AMD EPYC).", "LDA single point with band energies, 3 runs (4 atoms, 196 k-points): from 2 s (bands at 13 k-points) to 4 s (bands at 99 k-points) on 4 vCPUs (AMD EPYC), summing to 9 s.", "Together these used 84 vCPU-seconds."]}}